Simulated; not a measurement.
{"formula": "Zr5AlPb3", "space_group": "P6_3/mcm", "property": "surface energy and work function", "of": {"face": "(0 0 0 1)", "termination": "half a plane of Zr2Al, with Zr3Pb3 at 1.49 Å beneath it as cut"}, "method": {"name": "r²SCAN on a slab", "program": "dft", "known_error": "In our r²SCAN tests, work functions were 0.2 eV too low on average and up to 0.7 (37 faces of 16 crystals), and five elements' mean surface energies within 21% of measurement; compounds' are untested."}, "notes": ["The surface stress is rough: in our test on one face of a metal, it went from 0.8 to 1.9 N/m with the mesh and the thickness.", "The cut leaves half of one plane on each side, and a face that ends in a whole plane can have very different values.", "The cut breaks 20.8 Zr–Zr (2.97 to 3.79 Å), 17.8 Zr–Pb (3.12 to 3.16 Å), 4.4 Pb–Pb (3.59 Å), 4.4 Zr–Al (2.78 Å) and 1.5 Al–Al (2.97 Å) bonds per nm², for the two new faces together.", "The slab is bare and stoichiometric. A learned potential (PET-OMat) chose its cut and starting positions, from which r²SCAN relaxed it. A reconstruction may have been missed, and no other thickness was tried.", "The values leave out spin–orbit coupling."], "structure": {"cell": {"a": 8.824, "c": 5.945}, "sites": [["Zr", "4d", "1/3", "2/3", 0], ["Zr", "6g", 0.2664, 0, 0.25], ["Al", "2b", 0, 0, 0], ["Pb", "6g", 0.6137, 0, 0.25]], "relaxed_in": "r²SCAN", "starting_structure": "a calculated one from the Materials Project", "slab": {"atoms": 72, "thickness_A": 11.9, "surface_cell": {"a": 8.82, "b": 15.28, "gamma": 90.0}}}, "values": {"surface_energy_J_per_m2": 1.54, "work_function_eV": 3.57, "tensile_surface_stress_averaged_over_directions_N_per_m": 1.6, "outer_atoms_move_out_from_slab_middle_A": {"Zr": -0.27, "Al": -0.09}}, "ground_state": {"method": "r²SCAN", "program": "dft", "energy_above_hull_meV_per_atom": 0, "magnetic_order": "none"}, "notes_on_the_results": {"notes": ["Another cut of this face gives 1.59 J/m², as the mean of its two sides.", "Another cut of this face gives 1.56 J/m², as the mean of its two sides."]}, "run_times": {"this_property": ["The learned potential PET-OMat, first guess at the structure, which DFT may not use (18 atoms): 10 s on 4 vCPUs (Intel Xeon).", "The learned potential PET-OMat, screening and relaxations of candidate slabs, 4 runs: from 54 s (at most 112 atoms, 1 face) to 2.3 min (at most 112 atoms, 11 faces) on 16 vCPUs (Intel Xeon), summing to 5.5 min.", "r²SCAN relaxation in a fixed cell (36 atoms, 35 k-points, cell with vacuum, 5 steps): 1.8 min on 4 vCPUs (AMD EPYC 9R45).", "r²SCAN relaxation in a fixed cell, 6 runs (cell with vacuum): from 33 s (36 atoms, 25 k-points, 6 steps) to 14 min (108 atoms, 12 k-points, 8 steps) on 16 vCPUs, summing to 34 min.", "r²SCAN single point, 2 runs: 3.4 min (18 atoms, 630 k-points) and 3.6 min (36 atoms, 70 k-points, cell with vacuum) on 4 vCPUs (Intel Xeon 6975P-C).", "r²SCAN single point, 10 runs: from 12 s (18 atoms, 539 k-points) to 5.3 min (108 atoms, 24 k-points, cell with vacuum) on 16 vCPUs (AMD EPYC), summing to 19 min.", "Together these used 16 vCPU-hours.", "These runs were for 7 cuts of its faces together."]}}